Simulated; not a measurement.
{"formula": "SnV3Cl8", "space_group": "R-3m", "property": "effective masses", "method": {"name": "r²SCAN+U+rVV10 without spin–orbit coupling or phonons, as the bare bands' conductivity masses, averaged over each edge's carriers at 300 K", "program": "The DFT code and BoltzTraP2 26.3.1"}, "notes": ["A carrier's mass is the harmonic mean over directions.", "The distance to the next band is the least at one k-point, among the states within 0.1 eV of the edge.", "Spin–orbit coupling on its heavy atoms can change the masses markedly.", "The moments are held in their order, which a real crystal may have lost at 300 K. Another order, even of nearly the same energy, can halve or double a heavy mass.", "Values are capped at 50 mₑ. A heavier mass is only rough, and the interpolation's noise can make it far too light.", "These masses can depend strongly on the U, and with the same U two codes differed by a quarter in one of our tests. Real carriers in such a crystal may hop as small polarons, which are left out.", "The remaining notes are on the crystal's structure and ground state.", "In our tests on five chlorides and bromides, the gap in r²SCAN with a U was up to 1.5 eV too narrow.", "r²SCAN+U+rVV10 can choose the wrong magnetic order, or give one to a crystal that really has none."], "caution": "Some of these results are doubtful; see the notes after them.", "structure": {"cell": {"a": 7.57, "c": 17.328}, "sites": [["Sn", "3a", 0, 0, 0], ["V", "9e", 0.5, 0, 0], ["Cl", "6c", 0, 0, 0.2562], ["Cl", "18h", 0.1502, 0.8498, 0.5858]], "relaxed_in": "r²SCAN+U+rVV10 (U = 1 eV on V)", "starting_structure": "a calculated one from the Alexandria database"}, "values": {"electron_mass_mₑ": 4.4, "electron_masses_by_direction_mₑ": {"in the ab plane": 3.0, "along c": "over 50"}, "electron_density_of_states_mass_mₑ": 5.2, "effective_density_of_conduction_states_at_300_K_per_cm3": 3e+20, "distance_to_the_next_conduction_band_of_its_spin_eV": 0.01, "hole_mass_mₑ": 5.8, "hole_masses_by_direction_mₑ": {"in the ab plane": 3.9, "along c": "over 50"}, "hole_density_of_states_mass_mₑ": 5.3, "effective_density_of_valence_states_at_300_K_per_cm3": 3.1e+20, "distance_to_the_next_valence_band_of_its_spin_eV": 0.43}, "ground_state": {"method": "r²SCAN+U+rVV10", "program": "dft", "energy_above_hull_meV_per_atom": 64, "magnetic_order": "antiferromagnetic", "kind_of_order_is_decided_in_this_method": false}, "notes_on_the_results": {"notes": ["Electrons: 2.98 mₑ in the ab plane and 57 along c, with a harmonic mean of 4.36. Their density-of-states mass, with all bands and valleys, is 5.20 mₑ. At the edge's own wavevector, the next band of its spin lies 0.04 eV higher. Among the states within 0.1 eV of the edge, that vertical distance falls to about 0.01 eV.", "Holes: 3.89 mₑ in the ab plane and 140 along c, with a harmonic mean of 5.76. Their density-of-states mass, with all bands and valleys, is 5.35 mₑ. At the edge's own wavevector, the next band of its spin lies 0.61 eV lower. Among the states within 0.1 eV of the edge, that vertical distance falls to about 0.43 eV.", "The magnetic cell is twice as large as the crystal's primitive cell. That folds the bands, so the next band can be the same one, brought from another wavevector.", "The remaining notes are on the crystal's structure and ground state.", "The crystal's relaxation began in space group C2/m with 12 atoms in the primitive cell, and ended within 0.03 Å of the higher symmetry of space group R-3m.", "The magnetic order is undecided, since the lowest states are too close to rank with confidence.", "The gap depends on the order: in r²SCAN+U+rVV10 and on the same k-points, another state, with a net moment of 9.0 μB per formula unit, has a gap that is 0.24 eV narrower."], "on_the_method": {"known_error": "We have no test on magnets or on bands as narrow as its electrons' and holes', whose masses depend strongly on the functional and the U, and whose real carriers often hop as small polarons."}}, "run_times": {"this_property": ["r²SCAN+U+rVV10 single point with band energies, 6 runs (24 atoms, 98 k-points, spin-polarised): from 6 s (bands at 1 k-point) to 84 s (bands at 320 k-points) on 16 vCPUs (AMD EPYC), summing to 4.5 min.", "BoltzTraP2, band interpolation and Boltzmann transport (24 atoms, 20 bands, 339 irreducible k-points): 6 s on 4 vCPUs (AMD EPYC).", "Together these used 73 vCPU-minutes."]}}